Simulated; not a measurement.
{"formula": "AlGeI", "space_group": "Cmcm", "property": "Bader charges", "method": {"name": "r²SCAN+rVV10, with Bader's analysis of the density", "program": "our DFT code", "known_error": "In our tests on over 100 crystals, our DFT code's and VASP's mean charges of an element differed by 0.01 e in the median, and by about 0.3 e at most, in perchlorates, where our DFT code's match a calculation with all the electrons."}, "notes": ["A Bader charge is not an oxidation state: in a salt it's usually smaller, and in an alloy it also counts how the atoms share the space.", "Our own script averages the atoms' charges, and gives any maximum of the density on a bond between two like atoms of a non-metal or metalloid to those atoms.", "The values leave out spin–orbit coupling."], "caution": "The crystal's structure or ground state is in some doubt; see the notes after the results.", "values": {"mean_charges_e": {"Al": 1.88, "Ge": -1.11, "I": -0.77}, "mean_basin_volumes_Å3": {"Al": 9.6, "Ge": 32.1, "I": 48.9}}, "structure": {"cell": {"a": 4.281, "b": 21.168, "c": 4}, "sites": [["Al", "4c", 0, 0.0912, 0.25], ["Ge", "4c", 0, 0.5347, 0.25], ["I", "4c", 0, 0.8222, 0.25]], "relaxed_in": "r²SCAN+rVV10", "starting_structure": "a calculated one from the Alexandria database"}, "ground_state": {"method": "r²SCAN+rVV10", "program": "our DFT code", "energy_above_hull_meV_per_atom": 24, "magnetic_order": "none"}, "notes_on_the_results": {"notes": ["The remaining notes are on the crystal's structure and ground state.", "The crystal's relaxation began in space group P-1 with 6 atoms in the primitive cell, and ended within 0.03 Å of the higher symmetry of space group Cmcm.", "At its size, the gap in r²SCAN+rVV10 is typically 20 to 40% too narrow, by our tests, and can be under half the real one."]}, "run_times": {"this_property": ["Our DFT code, r²SCAN+rVV10 single point with Bader charges (6 atoms, 210 k-points): 21 s on 4 vCPUs (Intel Xeon)."]}}